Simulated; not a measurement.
{"material": "amorphous B₀.₆Si₀.₄O₁.₂₄N₀.₃₁ on 4H-SiC", "family": "amorphous insulators on GaN and silicon carbide", "design": {"channel": "4H-SiC", "host": "B", "guest": "Si", "share": 0.4, "nitrogen": 0.2}, "what": "one cell of amorphous B₀.₆Si₀.₄O₁.₂₄N₀.₃₁", "formula": "B30N16O61Si20", "method": "Quenched from the melt with the learned potential PET-MAD, which also gave the vibrations, and relaxed with its cell in r²SCAN (our DFT code). The gap with vibrations is from one snapshot, so its difference from the gap at rest is noisy. A gap is at Γ. It passes over one filled level for every 20 anions, and up to as many empty ones that are spread over fewer than ten atoms. The optical permittivity is from r²SCAN in VASP.", "check_against_measurements": {"summary": "Barriers for holes were compared with 18 photoemission values from three groups, mostly of simple oxides on GaN. A change of insulator within one group's values was 0.63 eV off, against 1.03 eV for predicting no change, but among the metal oxides alone it was hardly better than predicting no change. Barriers for electrons failed the same check (1.6 eV off, no better than no change), and oxynitrides, the interface's own dipole and the other properties are unchecked.", "properties": {"barrier for holes": {"bar": "missed, with an error in a change of 0.63 eV, where 0.5 was allowed and predicting no change gives 1.03", "least_change_taken_as_resolved": "0.65 eV"}}, "failed": {"barrier for electrons": "an error in a change of 1.63 eV, against a bar of 0.50 and 1.60 for predicting no change"}}, "known_limit": "Against 12 measured cases on GaN and SiC, ten of this method's conduction edges were within about 0.8 eV, as often high as low. MgO's was about 3 eV too low, and that of an oxide of Al and Ti 1.5 eV too high. So a change in the barrier for electrons between insulators was no better than predicting none.", "caveats": ["By our own rule, a cell is partly crystallised if its cations' strongest Bragg peak is over half a perfect crystal's. Glassy ones have 0.15 to 0.4 of it, and some lie between.", "The hybrid's gaps of these glasses can miss those of real films by about 2 eV either way. Silica's is 9.9 eV against a measured 8.9 (Afanas'ev and Stesmans, 2000), and MgO's barriers on GaN are 2.3 eV for holes and 0.1 for electrons, against a measured 1.2 and 2.8 (Supardan and colleagues, 2019)."], "quench_ps": 13.8, "partly_crystallised": false, "density_g_cm3": 1.929, "optical_permittivity_zz": 2.272, "gap_ev": {"r2scan": 5.485, "hse06": 6.381, "dielectric_dependent_pbe0": 8.833, "dielectric_dependent_pbe0_with_vibrations": 8.404}, "cations": {"B": {"anions_around": 2.9, "median_bond_angstrom": 1.375}, "Si": {"anions_around": 4.0, "median_bond_angstrom": 1.629}}, "largest_force_left_ev_angstrom": 0.053, "structure_from_learned_potential": {"lattice_angstrom": [[12.205, 0.0, 0.0], [0.0, 12.205, 0.0], [0.0, 0.0, 12.205]], "sites_fractional": [["O", 0.8129, 0.6468, 0.983], ["O", 0.8265, 0.2506, 0.9641], ["B", 0.7484, 0.8361, 0.7622], ["O", 0.6373, 0.2117, 0.9311], ["O", 0.7965, 0.6419, 0.6012], ["B", 0.8416, 0.6573, 0.3968], ["O", 0.4817, 0.3541, 0.6235], ["O", 0.4918, 0.9006, 0.7937], ["N", 0.4193, 0.4174, 0.3704], ["B", 0.6889, 0.7658, 0.3474], ["N", 0.6313, 0.6357, 0.109], ["B", 0.0015, 0.4481, 0.9432], ["O", 0.6841, 0.9258, 0.7621], ["B", 0.7075, 0.6806, 0.5424], ["O", 0.701, 0.8377, 0.0326], ["B", 0.6468, 0.9332, 0.06], ["O", 0.2653, 0.3185, 0.6189], ["Si", 0.5612, 0.4569, 0.6081], ["B", 0.6615, 0.0122, 0.2556], ["O", 0.6071, 0.4734, 0.4837], ["B", 0.7077, 0.4343, 0.7855], ["B", 0.177, 0.8048, 0.1317], ["B", 0.9735, 0.2028, 0.5568], ["B", 0.0814, 0.7027, 0.718], ["O", 0.9892, 0.1001, 0.5143], ["O", 0.7527, 0.8497, 0.3064], ["B", 0.1447, 0.4191, 0.1024], ["Si", 0.5496, 0.1213, 0.9709], ["N", 0.1217, 0.373, 0.2143], ["Si", 0.9879, 0.3562, 0.1632], ["B", 0.5128, 0.6724, 0.6324], ["O", 0.4474, 0.5281, 0.013], ["O", 0.6029, 0.5188, 0.2714], ["O", 0.9214, 0.7286, 0.3607], ["O", 0.2762, 0.1281, 0.1021], ["N", 0.7319, 0.7205, 0.7853], ["O", 0.9739, 0.0033, 0.6773], ["O", 0.893, 0.4748, 0.94], ["Si", 0.5599, 0.4349, 0.3662], ["B", 0.7004, 0.0844, 0.3846], ["N", 0.1385, 0.0211, 0.9551], ["Si", 0.8531, 0.6984, 0.7088], ["Si", 0.382, 0.2023, 0.1351], ["N", 0.8599, 0.8399, 0.7168], ["Si", 0.3873, 0.8298, 0.7544], ["B", 0.8077, 0.2237, 0.4583], ["N", 0.1642, 0.9234, 0.1548], ["O", 0.7311, 0.1418, 0.4747], ["O", 0.065, 0.4603, 0.8511], ["N", 0.0438, 0.4038, 0.0425], ["N", 0.7358, 0.7021, 0.4324], ["O", 0.4539, 0.1249, 0.8776], ["O", 0.385, 0.3299, 0.094], ["B", 0.0596, 0.9794, 0.9011], ["Si", 0.8755, 0.8095, 0.2657], ["O", 0.292, 0.8984, 0.6929], ["O", 0.3366, 0.9363, 0.0235], ["O", 0.8196, 0.2728, 0.3577], ["O", 0.1445, 0.3476, 0.4446], ["O", 0.8776, 0.2574, 0.5388], ["N", 0.5892, 0.7235, 0.2917], ["Si", 0.2272, 0.01, 0.0591], ["N", 0.9141, 0.2379, 0.1532], ["Si", 0.1419, 0.3439, 0.5782], ["B", 0.8228, 0.2485, 0.0743], ["Si", 0.192, 0.8671, 0.6089], ["O", 0.6064, 0.7101, 0.5819], ["Si", 0.4408, 0.2759, 0.3675], ["O", 0.6135, 0.0138, 0.3621], ["N", 0.7223, 0.5298, 0.8539], ["B", 0.3071, 0.7778, 0.4306], ["O", 0.0945, 0.807, 0.6831], ["O", 0.6127, 0.0028, 0.9792], ["O", 0.2434, 0.5102, 0.342], ["O", 0.4925, 0.1475, 0.0866], ["O", 0.8447, 0.5492, 0.3762], ["N", 0.3879, 0.7621, 0.3582], ["O", 0.5605, 0.0674, 0.7267], ["Si", 0.3856, 0.2653, 0.6046], ["O", 0.0952, 0.4546, 0.6351], ["B", 0.8116, 0.5478, 0.9282], ["B", 0.0332, 0.0241, 0.5849], ["B", 0.7311, 0.2643, 0.9047], ["Si", 0.8033, 0.2093, 0.2413], ["O", 0.4922, 0.5638, 0.644], ["N", 0.2339, 0.7949, 0.5032], ["O", 0.1652, 0.6298, 0.7391], ["B", 0.3463, 0.485, 0.3085], ["Si", 0.137, 0.4317, 0.3413], ["O", 0.2344, 0.47, 0.0602], ["B", 0.4857, 0.7467, 0.3252], ["O", 0.7268, 0.2497, 0.1355], ["O", 0.6237, 0.9596, 0.1671], ["B", 0.941, 0.9213, 0.7435], ["O", 0.6683, 0.4462, 0.6821], ["O", 0.399, 0.1732, 0.6977], ["O", 0.9622, 0.9064, 0.2356], ["B", 0.6075, 0.6199, 0.2247], ["Si", 0.0719, 0.5309, 0.7399], ["O", 0.3813, 0.5232, 0.2083], ["B", 0.93, 0.4989, 0.3227], ["O", 0.5756, 0.3001, 0.3525], ["N", 0.7549, 0.0853, 0.2776], ["Si", 0.7441, 0.7165, 0.0721], ["O", 0.0896, 0.7629, 0.1916], ["O", 0.4032, 0.2179, 0.4806], ["Si", 0.5232, 0.6386, 0.0152], ["O", 0.5742, 0.6619, 0.8945], ["B", 0.6705, 0.6398, 0.8409], ["O", 0.7351, 0.3313, 0.8168], ["O", 0.8376, 0.7316, 0.1649], ["O", 0.9085, 0.4442, 0.228], ["B", 0.579, 0.9622, 0.761], ["O", 0.1316, 0.9781, 0.5654], ["O", 0.451, 0.7465, 0.0452], ["B", 0.47, 0.1226, 0.7664], ["B", 0.0646, 0.8756, 0.2011], ["O", 0.3892, 0.2066, 0.2682], ["O", 0.435, 0.7423, 0.6684], ["O", 0.0306, 0.5065, 0.3683], ["Si", 0.3632, 0.461, 0.0918], ["O", 0.9774, 0.9296, 0.8534], ["N", 0.9778, 0.6398, 0.7293], ["O", 0.3357, 0.7798, 0.8664], ["O", 0.2403, 0.7493, 0.061], ["O", 0.0575, 0.2486, 0.615], ["Si", 0.3429, 0.8065, 0.9958]]}, "structure_after_r2scan": {"lattice_angstrom": [[12.123, -0.219, 0.028], [-0.219, 11.941, -0.15], [0.028, -0.15, 12.414]], "sites_fractional": [["O", 0.7996, 0.6511, 0.9758], ["O", 0.829, 0.2404, 0.9699], ["B", 0.7498, 0.8358, 0.7618], ["O", 0.6379, 0.2244, 0.9246], ["O", 0.791, 0.6411, 0.5959], ["B", 0.8475, 0.6756, 0.3947], ["O", 0.4807, 0.3638, 0.6145], ["O", 0.4966, 0.8983, 0.7882], ["N", 0.4237, 0.4229, 0.3691], ["B", 0.6932, 0.7797, 0.35], ["N", 0.6267, 0.65, 0.115], ["B", 0.9884, 0.4465, 0.9568], ["O", 0.6908, 0.9299, 0.7629], ["B", 0.7102, 0.6914, 0.5377], ["O", 0.7032, 0.8472, 0.0244], ["B", 0.6398, 0.9372, 0.0517], ["O", 0.2654, 0.3144, 0.6164], ["Si", 0.5792, 0.4558, 0.6094], ["B", 0.6432, 0.0059, 0.2466], ["O", 0.6137, 0.4848, 0.4851], ["B", 0.7208, 0.4213, 0.7786], ["B", 0.1765, 0.8096, 0.1188], ["B", 0.9778, 0.1798, 0.5467], ["B", 0.0754, 0.6953, 0.7295], ["O", 0.9956, 0.0755, 0.5022], ["O", 0.756, 0.8574, 0.2945], ["B", 0.1383, 0.4237, 0.1124], ["Si", 0.5489, 0.1298, 0.9639], ["N", 0.1156, 0.3767, 0.2221], ["Si", 0.9811, 0.3585, 0.1725], ["B", 0.5283, 0.6753, 0.6378], ["O", 0.4382, 0.5406, 0.0209], ["O", 0.6087, 0.5248, 0.2722], ["O", 0.9266, 0.7431, 0.3466], ["O", 0.2762, 0.1386, 0.0976], ["N", 0.7268, 0.7173, 0.7805], ["O", 0.9889, 0.998, 0.6717], ["O", 0.8801, 0.4747, 0.962], ["Si", 0.5654, 0.4431, 0.3685], ["B", 0.6861, 0.0744, 0.377], ["N", 0.1404, 0.04, 0.9447], ["Si", 0.8481, 0.6935, 0.7061], ["Si", 0.3848, 0.2111, 0.1346], ["N", 0.8623, 0.838, 0.7172], ["Si", 0.3899, 0.8242, 0.7494], ["B", 0.8047, 0.2097, 0.4545], ["N", 0.1658, 0.931, 0.1375], ["O", 0.7234, 0.1267, 0.4686], ["O", 0.0458, 0.4539, 0.8612], ["N", 0.0357, 0.4075, 0.0539], ["N", 0.7465, 0.7251, 0.4349], ["O", 0.4557, 0.129, 0.869], ["O", 0.3848, 0.3422, 0.1047], ["B", 0.0561, 0.9971, 0.8958], ["Si", 0.8795, 0.821, 0.254], ["O", 0.2976, 0.8905, 0.6852], ["O", 0.3352, 0.9466, 0.0065], ["O", 0.8123, 0.2688, 0.3608], ["O", 0.1381, 0.3483, 0.4502], ["O", 0.8829, 0.2341, 0.5305], ["N", 0.5889, 0.7289, 0.305], ["Si", 0.2275, 0.0201, 0.0455], ["N", 0.9055, 0.2364, 0.1591], ["Si", 0.14, 0.3356, 0.5808], ["B", 0.8183, 0.2461, 0.0776], ["Si", 0.1912, 0.8463, 0.6128], ["O", 0.6078, 0.7237, 0.5732], ["Si", 0.4422, 0.279, 0.3668], ["O", 0.5985, 0.9987, 0.3533], ["N", 0.7232, 0.5224, 0.8452], ["B", 0.3057, 0.7327, 0.4634], ["O", 0.0943, 0.8021, 0.699], ["O", 0.611, 0.0108, 0.9747], ["O", 0.2453, 0.5116, 0.3523], ["O", 0.492, 0.1598, 0.0773], ["O", 0.8474, 0.5633, 0.3833], ["N", 0.396, 0.7176, 0.4033], ["O", 0.5663, 0.0692, 0.7234], ["Si", 0.3872, 0.2658, 0.5994], ["O", 0.0893, 0.4395, 0.6494], ["B", 0.8031, 0.5452, 0.929], ["B", 0.0418, 0.0053, 0.5745], ["B", 0.7419, 0.2629, 0.9034], ["Si", 0.7901, 0.2123, 0.2415], ["O", 0.5351, 0.5672, 0.6685], ["N", 0.2201, 0.7475, 0.5231], ["O", 0.1561, 0.6225, 0.7565], ["B", 0.3487, 0.493, 0.316], ["Si", 0.1344, 0.4336, 0.3499], ["O", 0.2294, 0.4775, 0.0728], ["B", 0.4908, 0.7293, 0.3586], ["O", 0.7196, 0.2549, 0.1354], ["O", 0.6056, 0.9543, 0.1568], ["B", 0.9442, 0.9244, 0.741], ["O", 0.6833, 0.4148, 0.6748], ["O", 0.4072, 0.1745, 0.6898], ["O", 0.9677, 0.9215, 0.2243], ["B", 0.6067, 0.6289, 0.2288], ["Si", 0.0604, 0.5202, 0.7506], ["O", 0.3805, 0.5375, 0.2183], ["B", 0.9296, 0.5063, 0.3325], ["O", 0.579, 0.3052, 0.3569], ["N", 0.7343, 0.0858, 0.2699], ["Si", 0.7424, 0.7261, 0.0682], ["O", 0.0881, 0.769, 0.1802], ["O", 0.4016, 0.2177, 0.4757], ["Si", 0.5225, 0.649, 0.018], ["O", 0.5778, 0.6544, 0.9], ["B", 0.6687, 0.6333, 0.838], ["O", 0.7643, 0.326, 0.8166], ["O", 0.8438, 0.7434, 0.1511], ["O", 0.9042, 0.4469, 0.2401], ["B", 0.5852, 0.9637, 0.7584], ["O", 0.1359, 0.9518, 0.5542], ["O", 0.4557, 0.7642, 0.0351], ["B", 0.4751, 0.1251, 0.7597], ["B", 0.067, 0.8854, 0.1873], ["O", 0.3954, 0.2066, 0.2651], ["O", 0.4376, 0.7303, 0.6686], ["O", 0.0306, 0.511, 0.3786], ["Si", 0.3586, 0.4735, 0.1031], ["O", 0.9689, 0.9485, 0.8507], ["N", 0.969, 0.63, 0.7317], ["O", 0.3354, 0.7772, 0.8596], ["O", 0.2419, 0.7518, 0.0519], ["O", 0.0609, 0.2283, 0.6077], ["Si", 0.3441, 0.8128, 0.9856]]}, "run_times": ["r²SCAN and HSE06 on the channel's crystal in our DFT code (8 atoms): 8 s on 16 vCPUs (Intel Xeon).", "melt, quench and vibrations of the glass with PET-MAD, 6 runs (127 atoms): 1,060 to 2,580 s each on 4 vCPUs (AMD EPYC, Intel Xeon).", "r²SCAN relaxation of the glass in our DFT code, 6 runs (127 atoms): 140 to 562 s each on 16 vCPUs (AMD EPYC, Intel Xeon).", "levels of the glass in our DFT code, once with HSE06 and twice with dielectric-dependent PBE0, 6 runs (127 atoms): 195 to 533 s each on 16 vCPUs (AMD EPYC, Intel Xeon).", "melt and quench of the insulator on the channel with PET-MAD, 10 runs (301 atoms): 1,442 to 1,920 s each on 16 vCPUs (AMD EPYC).", "r²SCAN relaxation of the stack in our DFT code, 10 runs (397 atoms): 158 to 497 s each on 16 vCPUs (AMD EPYC, Intel Xeon)."]}